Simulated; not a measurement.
{"formula": "InAlSe2", "space_group": "P-1", "property": "band gap", "method": {"name": "HSE06, without phonons or spin–orbit coupling, but for the values that name the coupling", "program": "dft", "known_error": "In our tests on 150 semiconductors to which it gave 1 to 4 eV, HSE06 missed the measured gap by 0.3 eV on average, and was up to about 1 eV too narrow in ionic ones."}, "notes": ["HSE06's band edges were sought on its k-mesh, at points where the ground state's bands lie at or near their edges, and where its own levels pointed to a narrower gap. So a place that symmetry doesn't fix is usually taken from those bands, and is only rough.", "Coordinates of k are in the reciprocal axes of the conventional cell."], "structure": {"cell": {"a": 6.158, "b": 6.361, "c": 6.974, "alpha": 104.51, "beta": 102.56, "gamma": 118.33}, "sites": [["In", "2i", 0.2138, 0.1931, 0.4006], ["Al", "2i", 0.2534, 0.5153, 0.0002], ["Se", "2i", 0.1461, 0.6483, 0.2987], ["Se", "2i", 0.3254, 0.1712, 0.9962]], "relaxed_in": "r²SCAN+rVV10", "starting_structure": "a calculated one from the Alexandria database"}, "values": {"band_gap_eV": 1.05, "gap_type": "indirect", "valence_top_at": "zone-boundary point k = (0.5, −0.5, 0)", "conduction_bottom_at": "zone-boundary point k = (0.5, −0.5, 0.5)", "least_direct_gap_eV": 1.58, "least_direct_gap_at": "near k = (0.49, −0.51, 0.41)", "band_gap_with_spin_orbit_eV": 1.03}, "ground_state": {"method": "r²SCAN+rVV10", "program": "dft", "energy_above_hull_meV_per_atom": 62, "band_gap_eV": 0.83, "magnetic_order": "none"}, "notes_on_the_results": {"notes": ["The gap with spin–orbit coupling is HSE06's, less the 0.02 eV that the coupling takes from the gap in r²SCAN on this structure.", "The remaining notes are on the crystal's structure and ground state.", "The crystal lies 62 meV per atom above another structure of this formula, one from OQMD in space group I4/mcm."]}, "run_times": {"this_property": ["HSE06 single point with band energies (8 atoms, 100 k-points, bands at 6 k-points): 27 s on 16 vCPUs (AMD EPYC).", "r²SCAN single point (8 atoms, 4×4×4 k-mesh): 10 s on 4 vCPUs (AMD EPYC).", "r²SCAN single point (8 atoms, 6×6×6 k-mesh): 11 s on 16 vCPUs (AMD EPYC).", "r²SCAN single point with band energies, 2 runs (8 atoms, 5×5×5 k-mesh): 9 s (bands at 73 k-points) and 10 s (bands at 373 k-points) on 16 vCPUs (AMD EPYC).", "r²SCAN single point with band energies, 2 runs (8 atoms, 5×5×5 k-mesh): 14 s (bands at 15 k-points) and 18 s (bands at 30 k-points) on 4 vCPUs (AMD EPYC).", "r²SCAN+SOC single point with band energies (8 atoms, 100 k-points, with a search for the band edges over many further k-points): 17 s on 16 vCPUs (AMD EPYC).", "Together these used 23 vCPU-minutes.", "Of these, the runs added for a study of the band edges with spin–orbit coupling (methods run: r²SCAN, r²SCAN+SOC) used 15 vCPU-minutes.", "A calculation may also rest on runs that weren't added for it."]}}